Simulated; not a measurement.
{"formula": "K3U2HfS6", "space_group": "C2/m", "property": "magnetic ground state among collinear orders", "method": {"name": "r²SCAN", "program": "dft", "known_error": "On compounds of Ce, Yb and the actinides in our tests, it told rightly whether a magnet has a net moment or is an antiferromagnet in 29 of 41, and gave moments to 30 of 43 that have no magnetic order. Its competing phases and elements may have used any of our builds. Put on one zero, their energies agreed within 0.13 meV per atom in nine of ten, but about one magnetic run in fifty ended in another state."}, "notes": ["The moments are spins alone, and a site's is that within a sphere whose radius is about 0.4 of its atom's shortest bond.", "The values with spin–orbit coupling rest on a further run, with no atom moved and the spins started along c. All the others leave it out. A small change in an actinide's spin doesn't show that the coupling matters little.", "A partly filled 5f shell has several states in r²SCAN, and a calculation can end in one that is up to 0.1 eV per atom above the lowest, with another gap and another ranking of the magnetic orders. In our tests, r²SCAN's volumes for metals with moments on uranium ran from 4% too small to 7% too large.", "The moments on uranium are the spins alone, without the orbital moment, which opposes the spin and is usually as large or larger. The real moments on uranium, and their order, may be quite different, and in many such metals they vanish.", "DFT can miss strong correlation in the 5f bands of uranium, so the real states at the Fermi level may be quite different.", "r²SCAN can give a metal moments that are too large, or that the real one lacks, and can choose the wrong order."], "caution": "Some of these results are doubtful; see the notes after them.", "values": {"magnetic_order": "antiferromagnetic", "kind_of_order_is_decided_in_this_method": true, "net_moment_μB_per_formula_unit": 0.0, "site_moments_μB": {"U": [2.48, -2.48]}, "with_spin_orbit": {"sizes_of_spin_moments_μB": {"U": 2.33}}, "without_it_on_the_same_k_points": {"sizes_of_spin_moments_μB": {"U": 2.48}}, "list_of_orders": [{"order": "the ground state's order (spins opposed in half of the U–U pairs at 3.98 Å, none at 4.02 Å and half at 7.70 Å)", "energy_meV_per_magnetic_atom": -15.4}, {"order": "spins opposed in none of the U–U pairs at 3.98 Å, none at 4.02 Å and all at 7.70 Å", "energy_meV_per_magnetic_atom": -3.3}, {"order": "parallel spins", "energy_meV_per_magnetic_atom": 0}, {"order": "spins opposed in none of the U–U pairs at 3.98 Å, all at 4.02 Å and none at 7.70 Å", "energy_meV_per_magnetic_atom": 0.9}, {"order": "spins opposed in all of the U–U pairs at 3.98 Å, none at 4.02 Å and all at 7.70 Å", "energy_meV_per_magnetic_atom": 17.2}]}, "structure": {"cell": {"a": 6.894, "b": 11.924, "c": 7.735, "beta": 107.33}, "sites": [["K", "2a", 0, 0, 0], ["K", "4g", 0, 0.33, 0], ["U", "4h", 0, 0.1665, 0.5], ["Hf", "2d", 0, 0.5, 0.5], ["S", "4i", 0.2574, 0, 0.7046], ["S", "8j", 0.2244, 0.3444, 0.7047]], "relaxed_in": "r²SCAN", "starting_structure": "a calculated one from the Alexandria database"}, "ground_state": {"method": "r²SCAN", "program": "dft", "energy_above_hull_meV_per_atom": 30}, "notes_on_the_results": {"notes": ["By their coarse meshes of k-points, the list's energies can be several meV off.", "Spins are opposed in 1/3 of the U–U pairs at 3.98 Å. The spins form (110) layers 1.9 to 3.8 Å apart, two up and two down.", "This is the lowest state found from 11 collinear starts. The list's distances and energies, per U, are from rougher runs with fewer k-points, on the structure relaxed from parallel spins. With the two compared states relaxed and with the full k-points, this state lies 15.4 meV per U below parallel spins. The list leaves out further states, from +1.6 up.", "In its magnetic order, a distortion strains the crystal by up to 0.3% and shifts atoms by up to 0.01 Å, which is averaged out in the structure that is given."]}}